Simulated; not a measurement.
{"title": "SiHCl* → SiCl* + H*, bridging neighbouring atoms of two dimers in one row (Ge and Ge) on Si(001)-2×1, with its top layer of Ge", "sort": "decomposition of an adsorbed fragment", "process": "epitaxy on Si from the vapour, or its doping, pretreatment or contamination", "equation": "SiHCl* → SiCl* + H*", "surface": "Si(001)-2×1, with its top layer of Ge: rows of dimers, eight to a cell. It is clean but for the reacting site. The site is neighbouring atoms of two dimers in one row (Ge and Ge), which the group bridges. In the equation, * marks a group on the surface.", "series": [{"series": "decomposition of an adsorbed fragment, as the reaction changes (crystal: Si; face: (001)-2×1; cover of the other sites: none; top layers: with its top layer of Ge; bridging neighbouring atoms of two dimers in one row (Ge and Ge))", "what_changes": "the reaction", "here": "SiHCl* → SiCl* + H*"}, {"series": "decomposition of an adsorbed fragment, as the site changes (reaction: SiHCl* → SiCl* + H*; crystal: Si; face: (001)-2×1; cover of the other sites: none; top layers: with its top layer of Ge)", "what_changes": "the site", "here": "bridging neighbouring atoms of two dimers in one row (Ge and Ge)"}, {"series": "decomposition of an adsorbed fragment, as the top layers change (reaction: SiHCl* → SiCl* + H*; crystal: Si; face: (001)-2×1; cover of the other sites: none; site: neighbouring atoms of two dimers in one row, bridged)", "what_changes": "the top layers", "here": "with its top layer of Ge, bridging neighbouring atoms of two dimers in one row (Ge and Ge)"}], "method": {"slab": "The slab has 7 atomic layers, and was built at the bulk's r²SCAN+rVV10 lattice constants. Its lowest two layers are held, as is the underside's ending of H. The top's reconstruction and cover were chosen, and weren't tested against others. For this record DFT relaxed all but the 64 held atoms of the slab's 147 (Ge₁₆Si₉₇H₃₃Cl), in a periodic cell of 15.37 by 15.37 Å at 90° (2.36 nm²) that is 25 Å high.", "dft": "Plane-wave PAW DFT in our DFT code, with a cutoff of 510 eV (around which the plane waves fade out), the single k-point (0.25, 0.25), Gaussian smearing of 0.02 eV and a dipole correction. Structures were converged on r²SCAN+rVV10's own forces, to 0.03 eV/Å unless a doubt says otherwise, by our optimiser, in which a learned potential only chooses the next point. Each energy is then a single point with a search for lower electronic states, magnetic ones included. The values in HSE06-D3(BJ), rev-vdW-DF2 and RPBE are such single points on r²SCAN+rVV10's structures, and not those methods' own minima or saddles. RPBE has no dispersion term, so can put a state that dispersion binds, as it does a large adsorbed molecule, far too high.", "search": "Paths were searched with the potential PET-MAD (PET-MAD-S 1.6, learned from r²SCAN without spin), with D3(BJ) added. From 4 choices of reacting atoms it relaxed 98 poses with the bonds half made, tried to climb from 4 of them to saddles, and drove the bonds from 10 other starts, and found 9 paths, repeats included. The choices were of these sorts: the group's H moves to a surface Ge atom that is bonded to its site; the group's H moves to a surface Ge atom that is three or more bonds from its site. 4 of the lowest paths were then tried in DFT. The record gives one that runs downhill from the gas if there is one, and otherwise the lowest, preferring those without side reactions. Each saddle has a negative curvature in DFT, and was followed down on both sides. A lower path, or another reaction altogether, may exist.", "zero_point_terms": "They are harmonic, from the vibrations of 8 atoms at and around the reacting bonds, with all the others held. Each is for r²SCAN+rVV10's own states, and needn't suit a method whose value is between others.", "warnings": "The optimiser's points go through the program's interface for dynamics, which can warn of a trajectory's energy whenever the search jumps to an unrelated structure. A real change of electronic state at a given structure shows against its single point, and is then listed as a doubt."}, "known_errors": ["This sort of step missed our check against measurements. Against a barrier that we estimated from the measured lifetime of SiH₃ on Si(001) and an assumed prefactor, with zero-point terms added and the lowest of our mechanisms, r²SCAN+rVV10 was 0.34 eV too low (36% of its size). On the same structures the error was 0.34 eV (37%) in HSE06-D3(BJ), 0.53 eV (56%) in rev-vdW-DF2, 0.40 eV (43%) in RPBE.", "In 94 random steps of this kind, a second search with two to four times the tries found a path more than 0.1 eV lower, or one with no barrier, in 6, where barriers averaged 1.0 eV. Six slower ones hadn't ended, and neither search can find a mechanism that wasn't among its routes.", "On our structures, mostly of non-metals, VASP's single points repeated 133 of r²SCAN+rVV10's barriers to 0.008 eV on average (1% of their mean size), and 159 reaction energies to 0.012 eV (1%). A finer k-mesh moved such values by under 0.01 eV on average (under 1%), and by 0.17 eV at most.", "Energies are electronic ones, extrapolated to no smearing, with no zero-point, thermal or entropy terms and no spin–orbit coupling. They hold for this slab and coverage, and the slab's size wasn't varied for this case."], "reacting_bonds": {"site_and_mechanism": "the group's H moves to a surface Ge atom that is bonded to its site", "bonds_to_form": ["H147–Ge12"], "bonds_to_break": ["Si145–H147"]}, "outcome": "One saddle was found on the path.", "values": [{"quantity": "barrier", "definition": "The energy of the saddle less that of the surface before the step.", "eV": {"r²SCAN+rVV10": 0.99, "HSE06-D3(BJ)": 1.03, "rev-vdW-DF2": 0.9, "RPBE": 0.85}, "agreement": "The slab's 3 methods with dispersion span 0.13 eV, or 13% of r²SCAN+rVV10's value.", "zero_point_term_to_add_eV": {"r²SCAN+rVV10": -0.09}}, {"quantity": "reverse barrier", "definition": "The energy of the saddle less that of the path's end.", "eV": {"r²SCAN+rVV10": 0.84, "HSE06-D3(BJ)": 0.82, "rev-vdW-DF2": 0.78, "RPBE": 0.75}, "agreement": "The slab's 3 methods with dispersion span 0.06 eV, or 7% of r²SCAN+rVV10's value.", "zero_point_term_to_add_eV": {"r²SCAN+rVV10": -0.07}}, {"quantity": "reaction energy", "definition": "The energy of the path's end less that of the surface before the step. It's negative where the step releases energy. The product is the minimum in which this path ends, and may not be the lowest.", "eV": {"r²SCAN+rVV10": 0.16, "HSE06-D3(BJ)": 0.21, "rev-vdW-DF2": 0.13, "RPBE": 0.11}, "agreement": "The slab's 3 methods with dispersion agree on the sign, and span 0.08 eV, or 50% of r²SCAN+rVV10's value. RPBE, without dispersion, has the same sign as r²SCAN+rVV10.", "zero_point_term_to_add_eV": {"r²SCAN+rVV10": -0.02}}, {"quantity": "reaction energy to the lowest product found", "definition": "The same equation's energy, to the lowest product of a separate search over sites and conformers, which a learned potential proposed and DFT relaxed. No path to that product was calculated. This case's series take this value. Its route or site, before it relaxed: the group's H moves to a surface Ge atom that is bonded to its site. In it Ge12 is bonded to H147, Si28, Si24 and Ge11; Si145 is bonded to Cl146, Ge11, Ge15 and Si27; H147 is bonded to Ge12.", "eV": {"r²SCAN+rVV10": -0.24, "HSE06-D3(BJ)": -0.2, "rev-vdW-DF2": -0.2, "RPBE": -0.09}, "agreement": "The slab's 3 methods with dispersion agree on the sign, and span 0.04 eV, or 17% of r²SCAN+rVV10's value. RPBE, without dispersion, has the same sign as r²SCAN+rVV10."}], "rate_constants": {"about": "log₁₀ of rates in s⁻¹ over one saddle at one site, by harmonic transition-state theory. Each takes its method's energies, and r²SCAN+rVV10's quantum vibrations of the atoms that the zero-point terms cover, with those under 50 cm⁻¹ raised to that. The spread is that of the methods with dispersion. It isn't the whole error, since tunnelling, other paths, anharmonic motion and the other atoms' entropy are left out. None is given where a barrier is too low for the theory, or from a molecule that the method binds by under 3kT. They haven't been checked against measurements, and aren't rates of growth or etching.", "tables": [{"of": "From the surface before the step over the saddle.", "rates": [{"celsius": 400, "log10_per_second": {"r²SCAN+rVV10": 6.3, "HSE06-D3(BJ)": 6.0, "rev-vdW-DF2": 7.0, "RPBE": 7.4}, "spread_in_decades": 1.0}, {"celsius": 600, "log10_per_second": {"r²SCAN+rVV10": 8.0, "HSE06-D3(BJ)": 7.7, "rev-vdW-DF2": 8.5, "RPBE": 8.8}, "spread_in_decades": 0.8}, {"celsius": 800, "log10_per_second": {"r²SCAN+rVV10": 9.0, "HSE06-D3(BJ)": 8.8, "rev-vdW-DF2": 9.4, "RPBE": 9.7}, "spread_in_decades": 0.6}, {"celsius": 1000, "log10_per_second": {"r²SCAN+rVV10": 9.7, "HSE06-D3(BJ)": 9.6, "rev-vdW-DF2": 10.1, "RPBE": 10.3}, "spread_in_decades": 0.5}]}, {"of": "Backwards from the path's end over the saddle.", "rates": [{"celsius": 400, "log10_per_second": {"r²SCAN+rVV10": 7.2, "HSE06-D3(BJ)": 7.3, "rev-vdW-DF2": 7.7, "RPBE": 7.9}, "spread_in_decades": 0.5}, {"celsius": 600, "log10_per_second": {"r²SCAN+rVV10": 8.6, "HSE06-D3(BJ)": 8.7, "rev-vdW-DF2": 8.9, "RPBE": 9.1}, "spread_in_decades": 0.3}, {"celsius": 800, "log10_per_second": {"r²SCAN+rVV10": 9.5, "HSE06-D3(BJ)": 9.5, "rev-vdW-DF2": 9.7, "RPBE": 9.9}, "spread_in_decades": 0.2}, {"celsius": 1000, "log10_per_second": {"r²SCAN+rVV10": 10.1, "HSE06-D3(BJ)": 10.1, "rev-vdW-DF2": 10.3, "RPBE": 10.4}, "spread_in_decades": 0.2}]}]}, "notes": ["The search met a form of the surface 0.10 eV below the one that it began from, and energies count from the lower. A state that doesn't share that form may be too high by about as much."], "states": {"about": "All of these are r²SCAN+rVV10's, unless a key names another method. An atom's number is its place in the cell, and a bonded neighbour is any atom within about 1.3 times the sum of the covalent radii, which at a saddle can be a mere contact. Energies count from the surface before the step, with any arriving gas far away. An imaginary wavenumber is from DFT's curvature along a direction that the optimiser's model gave, so its size is a lower limit. Stiff vibrations are the harmonic ones above 1300 cm⁻¹, of the atoms around the reacting bonds alone. Bader's charges are left out where their basins were doubtful, and on a slab with covalent bonds between like atoms, where their signs can mislead. Löwdin's are on another scale, and are too positive by the electrons that their orbitals miss, as their mean shows. A slab's gap and edges are those of the whole thin slab at its k-points, surface states and underside included, so they aren't the material's own. Those points omit Γ, so they can overstate even the slab's gap, and serve only to compare states. The dipole is the whole cell's, and is positive where its positive end is on top.", "in_order": [{"state": "the surface before the step", "is": "a minimum", "energy_eV": 0.0, "lengths_Å": {"H147–Ge12": 4.51, "Si145–H147": 1.49}, "stiff_vibrations_per_cm": [2161], "bonded_neighbours_Å": {"Ge12": "Si28 2.34, Si24 2.35, Ge11 2.48", "Si145": "H147 1.49, Cl146 2.07, Ge15 2.45, Ge11 2.46", "H147": "Si145 1.49"}, "loewdin_charges_e": {"Ge12": 0.18, "Si145": 0.6, "H147": -0.06, "mean of all atoms": 0.04}, "gap_eV": {"r²SCAN+rVV10": 0.79, "HSE06-D3(BJ)": 1.15}, "band_edges_from_the_vacuum_eV": {"r²SCAN+rVV10": {"highest_filled": -5.26, "lowest_empty": -4.47}, "HSE06-D3(BJ)": {"highest_filled": -5.38, "lowest_empty": -4.23}}, "dipole_e_Å": -0.06}, {"state": "the path's start", "is": "a minimum", "energy_eV": 0.0, "lengths_Å": {"H147–Ge12": 4.51, "Si145–H147": 1.49}, "stiff_vibrations_per_cm": [2161], "bonded_neighbours_Å": {"Ge12": "Si28 2.34, Si24 2.35, Ge11 2.48", "Si145": "H147 1.49, Cl146 2.07, Ge15 2.45, Ge11 2.46", "H147": "Si145 1.49"}, "loewdin_charges_e": {"Ge12": 0.18, "Si145": 0.6, "H147": -0.06, "mean of all atoms": 0.04}, "gap_eV": {"r²SCAN+rVV10": 0.79, "HSE06-D3(BJ)": 1.15}, "dipole_e_Å": -0.06}, {"state": "the saddle", "is": "a saddle", "energy_eV": 0.99, "lengths_Å": {"H147–Ge12": 1.69, "Si145–H147": 2.04}, "angles_deg": {"Si145–H147–Ge12": 108}, "imaginary_wavenumber_per_cm": 516, "stiff_vibrations_per_cm": [1415], "bonded_neighbours_Å": {"Ge12": "H147 1.69, Si28 2.38, Si24 2.46, Ge11 2.51", "Si145": "Cl146 2.07, Ge11 2.39, Ge15 2.64", "H147": "Ge12 1.69"}, "loewdin_charges_e": {"Ge12": 0.09, "Si145": 0.56, "H147": -0.05, "mean of all atoms": 0.04}, "gap_eV": {"r²SCAN+rVV10": 0.87, "HSE06-D3(BJ)": 1.26}, "dipole_e_Å": -0.08}, {"state": "the path's end", "is": "a minimum", "energy_eV": 0.16, "lengths_Å": {"H147–Ge12": 1.54, "Si145–H147": 3.85}, "stiff_vibrations_per_cm": [2063], "bonded_neighbours_Å": {"Ge12": "H147 1.54, Si28 2.38, Si24 2.39, Ge11 2.53", "Si145": "Cl146 2.07, Ge15 2.42, Ge11 2.43", "H147": "Ge12 1.54"}, "loewdin_charges_e": {"Ge12": 0.07, "Si145": 0.49, "H147": -0.01, "mean of all atoms": 0.04}, "gap_eV": {"r²SCAN+rVV10": 0.87, "HSE06-D3(BJ)": 1.25}, "dipole_e_Å": -0.1}]}, "structures": {"about": "Positions in Å of the reacting groups and the atoms that hold them, with the vacuum along +z. The slab is periodic in its plane, so two bonded atoms may be printed a cell apart. The minima and saddles are r²SCAN+rVV10's.", "the path's start": "Ge11 8.33 7.87 15.03; Ge12 10.75 7.73 14.53; Ge15 8.43 11.35 15.03; Si24 11.46 5.61 13.80; Si28 11.49 9.80 13.71; Si145 7.78 9.63 16.66; Cl146 5.76 9.43 17.09; H147 8.47 9.55 17.97", "the saddle": "Ge11 8.24 7.74 14.82; Ge12 10.74 7.85 14.83; Ge15 8.67 11.32 14.95; Si24 11.41 5.68 13.90; Si28 11.45 9.80 13.66; Si145 8.74 9.25 16.60; Cl146 8.66 8.90 18.63; H147 10.62 8.49 16.39", "the path's end": "Ge11 8.44 7.82 14.92; Ge12 10.97 7.72 14.95; Ge15 8.45 11.43 14.91; Si24 11.42 5.67 13.80; Si28 11.47 9.74 13.79; Si145 8.04 9.64 16.49; Cl146 9.23 9.59 18.18; H147 11.37 7.73 16.43"}, "run_times": ["relaxations with the learned potential PET-MAD and D3(BJ) (147 atoms): 37 s on 8 vCPUs (AMD EPYC).", "r²SCAN+rVV10 relaxation in our DFT code, with the learned potential PET-MAD choosing the steps, 11 runs (147 to 149 atoms): 78 to 1,103 s each on 16 vCPUs (AMD EPYC, Intel Xeon).", "r²SCAN+rVV10 single point in our DFT code, with a search for lower electronic states, 10 runs (147 atoms): 109 to 610 s each on 16 vCPUs (AMD EPYC, Intel Xeon).", "search for the step's paths with the learned potential PET-MAD and D3(BJ) (147 atoms): 2,520 s on 16 vCPUs (Intel Xeon).", "r²SCAN+rVV10 search for saddles and their ends in our DFT code, with the learned potential PET-MAD choosing the steps (147 atoms): 1,236 s on 16 vCPUs (AMD EPYC).", "rev-vdW-DF2 single point in our DFT code, with a search for lower electronic states, 2 runs (147 atoms): 80 to 198 s each on 16 vCPUs (AMD EPYC).", "RPBE single point in our DFT code, with a search for lower electronic states, 2 runs (147 atoms): 82 to 206 s each on 16 vCPUs (Intel Xeon).", "HSE06-D3(BJ) single point in our DFT code, with a search for lower electronic states, 2 runs (147 atoms): 26 to 33 s each on one H100.", "rev-vdW-DF2 single points on 3 structures in our DFT code, with a search for lower electronic states (147 atoms): 501 s on 16 vCPUs (Intel Xeon).", "RPBE single points on 3 structures in our DFT code, with a search for lower electronic states (147 atoms): 281 s on 16 vCPUs (Intel Xeon).", "HSE06-D3(BJ) single points on 3 structures in our DFT code, with a search for lower electronic states (147 atoms): 68 s on one H100.", "r²SCAN+rVV10 force constants by finite differences in our DFT code, 4 runs (147 atoms): 619 to 2,643 s each on 16 vCPUs (AMD EPYC).", "search for the lowest product with the learned potential PET-MAD and D3(BJ) (147 atoms): 428 s on 16 vCPUs (AMD EPYC)."]}